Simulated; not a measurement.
{"formula": "Li5(PO4)F2", "space_group": "Amm2", "property": "relaxed structure and formation energy", "method": {"name": "r²SCAN", "program": "dft", "known_error": "On oxides and halides in our tests, it missed measured formation enthalpies by 0.07 eV per atom and volumes by 1% on average. Its competing phases and elements may have used any of our builds. Put on one zero, their energies agreed within 0.13 meV per atom in nine of ten, but about one magnetic run in fifty ended in another state."}, "notes": ["A learned potential took the relaxation's first steps, and DFT finished it. No distortion of lower symmetry was looked for, except any that an order of spins or orbitals brings, so the crystal may be unstable against one.", "The hull is built from a list of measured and predicted phases of these elements, in the same method. Most of those were relaxed by a learned potential and then loosely by DFT, which in a few left the potential's cell as it was.", "A label such as Li1 counts that element's sites, in the structure's order.", "The formation energy is relative to bcc Li, black P (measured enthalpies usually start from red P or else from white P, which lies higher), O₂ molecules and F₂ molecules.", "Our list of phases has no other structure of this formula, so none was compared.", "The gap in r²SCAN is typically 20 to 30% too narrow, by our tests."], "values": {"formation_energy_eV_per_atom": -2.736, "energy_above_hull_meV_per_atom": 46, "cohesive_energy_eV_per_atom": 4.77, "band_gap_eV": 7.13, "gap_is_direct": false, "least_direct_gap_eV": 7.55, "density_g_per_cm3": 2.56, "volume_Å3_per_atom": 9.06, "magnetic_order": "none", "dimensions_of_bonding": 3, "is_polar": true, "nearest_neighbours_Å": {"P–O": 1.55, "Li–F": 1.85}, "neighbours": {"Li1": "2 F at 1.85 Å and 2 O at 1.90 Å [LiF₂O₂ tetrahedron, angles 106 to 112°]", "Li2": "2 F at 1.89 and 2.11 Å and 3 O (1 at 2.00, 1 at 2.07 and 1 at 2.15 Å) [LiF₂O₃ square pyramid; 1 more O at 2.78 Å]", "P": "4 O at 1.55 Å", "O1": "1 P at 1.55 Å and 3 Li (1 at 1.90 and 2 at 2.00 Å)", "O2": "1 P at 1.55 Å and 4 Li (2 at 2.07 and 2 at 2.15 Å)", "F": "5 Li (1 at 1.85, 2 at 1.89 and 2 at 2.11 Å)"}, "shortest_distances_of_other_pairs_Å": {"Li–Li": 2.58}, "lowest_mixture_of_other_formulas": [{"formula": "Li3PO4", "space_group": "Pmn2_1", "share_of_atoms": 0.667, "formation_energy_eV_per_atom": -2.588, "structure_is_from": "the Materials Project"}, {"formula": "LiF", "space_group": "Fm-3m", "share_of_atoms": 0.333, "formation_energy_eV_per_atom": -3.171, "structure_is_from": "the Materials Project"}], "energy_above_that_mixture_meV_per_atom": 46}, "structure": {"cell": {"a": 5.657, "b": 8.167, "c": 4.704}, "sites": [["Li", "2a", 0, 0, 0], ["Li", "8f", 0.2507, 0.1857, 0.4984], ["P", "2b", 0.5, 0, 0.03], ["O", "4c", 0.2793, 0, 0.2247], ["O", "4e", 0.5, 0.154, 0.8393], ["F", "4d", 0, 0.1802, 0.7633]], "relaxed_in": "r²SCAN", "before_relaxation": {"source": "a calculated one from the Alexandria database", "space_group": "Amm2", "cell": {"a": 5.758, "b": 8.303, "c": 4.791}, "sites": [["Li", "2a", 0, 0, 0], ["Li", "8f", 0.2517, 0.1857, 0.4964], ["P", "2b", 0.5, 0, 0.0304], ["O", "4c", 0.2811, 0, 0.2231], ["O", "4e", 0.5, 0.153, 0.8414], ["F", "4d", 0, 0.181, 0.7619]]}}, "notes_on_the_results": {"notes": ["Through its 2 O and 2 F, Li1 shares corners with 12 Li (Li–F/O–Li 96 to 115°) and 2 P. Through its 3 O and 2 F, Li2 shares edges with 4 Li, and corners with 8 Li (Li–F/O–Li 96 to 147°) and 3 P. Through its 4 O, P shares corners with 14 Li.", "No moments survive from a start with parallel spins.", "The band gap is indirect, from the zone-boundary point k = (0.5, 1, 0) to Γ. The least direct gap lies at Γ. Here k is in the reciprocal axes of the conventional cell."]}, "run_times": {"relaxation_and_ground_state": ["The learned potential PET-MAD, first guess at the structure, which DFT may not use (12 atoms): 17 s on 4 vCPUs (AMD EPYC).", "r²SCAN single point, 2 runs (12 atoms): 15 s (90 k-points, spin-polarised) and 16 s (384 k-points) on 4 vCPUs (Intel Xeon).", "r²SCAN relaxation (12 atoms, 90 k-points, 5 steps): 24 s on 4 vCPUs (Intel Xeon).", "r²SCAN single point with band energies, 2 runs (12 atoms, 90 k-points): 10 s (bands at 10 k-points) and 20 s (bands at 104 k-points) on 4 vCPUs (Intel Xeon).", "Together these used 6.8 vCPU-minutes."]}}